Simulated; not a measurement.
{"property": "formation energy and charge levels of a defect in a 2D semiconductor or insulator", "host": "monolayer WS₂ (2H)", "formula": "WS2", "defect": "an adatom of Si", "symbol": "Si_ad", "series": ["Adatoms on monolayer WS₂, with what is put in changing", "Monolayers with Si as an adatom, with the host changing"], "method": "Plane-wave PAW DFT in our DFT code, on a free-standing monolayer that repeats only in its plane, with no symmetry and no vibrations. r²SCAN+rVV10 made 93 rough relaxations in a cell of 48 sites at one k-point, from different sites, remade bonds, random moves and net spins, and from the lowest neutral shapes among 120 relaxations in the learned potential PET-MAD and in another. r²SCAN+rVV10 relaxed the lowest few at each charge in the main cell of 108 sites at Γ, and HSE06, which has no dispersion here, relaxed the lowest few of those, and each charge's shape at the next. r²SCAN+rVV10 also tried HSE06's lowest. rev-vdW-DF2 relaxed only r²SCAN+rVV10's lowest, or failing that HSE06's. Each of these three functionals has its own lattice, which is held. Forces were brought under 0.025 eV/Å. The charges from −2 to +2 were tried. The screened hybrid is a single point on HSE06's structure. It is r²SCAN with a share of exact exchange that follows the sheet's calculated screening, from 7% at short range to 100% at long range. Spin–orbit coupling is only in the values that name it, which are single points with any moment along the normal. Each listed charge's lowest state in the main cell was tested by our DFT code's search for lower electronic states. A charged cell is corrected to a lone defect by our own form of the dielectric-slab correction (after Komsa and others, Phys. Rev. X 4, 031044), with r²SCAN+rVV10's static polarisabilities and the far atoms' potentials.", "lab_check_and_known_error": "This kind missed its lab check for levels, sites and ionisation energies, and passed it for the type of doping. The levels were measured by tunnelling in Mo and W dichalcogenides on substrates, while these sheets are free, and are themselves uncertain by 0.1 to 0.35 eV. With spin–orbit shifts added, HSE06's one-electron levels missed 21 measured depths by 0.30 eV on average (14% of the gap, against a mark of 10%), mostly by being shallower, and ordered 87% of clearly different pairs rightly. Its charge transition levels missed 12 by 0.29 eV (15%), the screened hybrid's by 0.27 (14%), and both ordered only 55% rightly. HSE06 had the measured type of doping in 24 of 26 cases, and the site, shape or spin in 10 of 14, some of them measured on thicker crystals, and two hosts' ionisation energies missed by 3% on average. Before doubtful measurements were set aside those were 25 of 29, 10 of 15 and, for three hosts, 6%. No formation energy was checked against a measurement. In r²SCAN+rVV10, and mostly in Mo and W dichalcogenides, a cell about twice as large moved formation energies and levels by 0.02 eV on average (under 1% of the mean energy or gap), though a shallow carrier's can move by 0.2. In that functional VASP repeated 49 formation energies to 0.02 eV on average (0.7% of their mean size), and 99 levels to under 0.01 eV (0.3% of the gap). In 59 cases from across this kind, a search with three times the starts found an HSE06 state that was over 0.1 eV lower (4% of a typical gap) at 10 of 195 charges, by up to 0.85 eV, though at none in a Mo or W dichalcogenide.", "definitions": "A defect counts as named while its guests stay near their sites and no other atom leaves its own by most of a bond. Other defects of the same atoms, such as swaps, weren't searched in full. Charge transition levels are thermodynamic, between the lowest shapes and spins found at each charge, and include the weakly screened energy of charging a sheet in vacuum. Of the band gaps, only the screened hybrid's and G₀W₀'s have that energy too, so a level just beyond another method's edge (a negative depth) can be inside a free sheet's gap. The screened hybrid's depths can be a few tenths of an eV too large, as its gap is mostly wider than G₀W₀'s and lacks spin–orbit coupling. A substrate or a dielectric would narrow the gap, and make donors and acceptors shallower. A carrier spreads over the cell if its mean weight on the outer half of the atoms is over 60% of that on all. A charge that is only such a carrier isn't counted, and a method that doesn't hold a charge has no value for its levels. A defect that is positive at mid-gap acts as a donor, and one that is negative as an acceptor, while a neutral one may still be a deep trap. There two charges are given where a level lies within 0.1 eV, and a neutral defect's spread carrier counts as given up. The screening length is 2π times the in-plane polarisability. One-electron levels are Kohn–Sham eigenvalues above that method's valence band, aligned by the far atoms with no charge correction. They're among the ten bands on either side of the last filled one, less those that spread over the cell. Without spin or spin–orbit coupling each holds two electrons. HSE06's solid reservoirs have r²SCAN+rVV10's cells, which are scaled to its own minimum unless they hold layers, chains or molecules. In a limit that is rich in one of the host's elements, the monolayer sets the other's, and no further compound is considered. A method in which the monolayer is unstable against its elements has no such limits. Heights count from the bent sheet, and nearest atoms are in Å from the defect's middle, with z along the normal. Moments are Hirshfeld's. A small v is a vacancy.", "notes": ["In HSE06 the level to the charge -2 lies well inside the conduction band, and isn't listed."], "host_values": {"lattice_constants_Å": {"HSE06": [3.159], "r²SCAN+rVV10": [3.17], "rev-vdW-DF2": [3.173]}, "bonds_in_HSE06_Å": {"W–S": [2.4]}, "band_gap_eV": {"HSE06": 2.36, "screened hybrid": 2.93, "r²SCAN+rVV10": 1.97, "rev-vdW-DF2": 1.86, "r²SCAN+rVV10 with spin–orbit coupling": 1.71, "G₀W₀ from r²SCAN, on HSE06's structure": 2.7}, "valence_band_from_the_vacuum_eV": {"HSE06": -6.11, "screened hybrid": -6.43, "r²SCAN+rVV10": -5.95, "rev-vdW-DF2": -5.93, "r²SCAN+rVV10 with spin–orbit coupling": -5.72}, "static_screening_length_in_r²SCAN+rVV10_Å": 37.7, "formation_energy_eV_per_formula_unit": {"HSE06": -2.74, "r²SCAN+rVV10": -2.55, "rev-vdW-DF2": -2.49}}, "formation_energy_when_neutral_eV": {"from diamond-structure Si": {"HSE06": 3.61, "r²SCAN+rVV10": 3.49, "rev-vdW-DF2": 3.29}}, "energy_released_as_the_free_neutral_atom_joins_the_sheet_eV": {"HSE06": 0.97, "r²SCAN+rVV10": 1.32, "rev-vdW-DF2": 1.33}, "charge_with_the_Fermi_level_at_mid_gap": {"HSE06": "0", "screened hybrid": "0", "r²SCAN+rVV10": "0", "rev-vdW-DF2": "0"}, "charges_stable_within_the_gap": {"HSE06": [2, 1, 0], "screened hybrid": [2, 1, 0]}, "charge_transition_levels": [{"transition": "(+2/+1)", "from_the_vacuum_eV": {"HSE06": -5.92, "screened hybrid": -5.97, "r²SCAN+rVV10": -5.97, "rev-vdW-DF2": -6.03, "r²SCAN+rVV10 with spin–orbit coupling": -5.97}, "above_the_valence_band_eV": {"HSE06": 0.19, "screened hybrid": 0.46, "r²SCAN+rVV10": -0.02, "rev-vdW-DF2": -0.1, "r²SCAN+rVV10 with spin–orbit coupling": -0.24}, "below_the_conduction_band_eV": {"HSE06": 2.17, "screened hybrid": 2.47, "r²SCAN+rVV10": 2.0, "rev-vdW-DF2": 1.96, "r²SCAN+rVV10 with spin–orbit coupling": 1.96}}, {"transition": "(+1/0)", "from_the_vacuum_eV": {"HSE06": -5.1, "screened hybrid": -5.2, "r²SCAN+rVV10": -5.21, "rev-vdW-DF2": -5.22, "r²SCAN+rVV10 with spin–orbit coupling": -5.2}, "above_the_valence_band_eV": {"HSE06": 1.02, "screened hybrid": 1.23, "r²SCAN+rVV10": 0.74, "rev-vdW-DF2": 0.71, "r²SCAN+rVV10 with spin–orbit coupling": 0.52}, "below_the_conduction_band_eV": {"HSE06": 1.34, "screened hybrid": 1.7, "r²SCAN+rVV10": 1.23, "rev-vdW-DF2": 1.15, "r²SCAN+rVV10 with spin–orbit coupling": 1.19}}, {"transition": "(0/-1)", "caution": "Some of these results are doubtful; see the notes after them.", "from_the_vacuum_eV": {"HSE06": -3.38, "screened hybrid": -3.48, "r²SCAN+rVV10": -3.57, "rev-vdW-DF2": -3.81, "r²SCAN+rVV10 with spin–orbit coupling": -3.62}, "above_the_valence_band_eV": {"HSE06": 2.73, "screened hybrid": 2.95, "r²SCAN+rVV10": 2.38, "rev-vdW-DF2": 2.12, "r²SCAN+rVV10 with spin–orbit coupling": 2.11}, "below_the_conduction_band_eV": {"HSE06": -0.37, "screened hybrid": -0.03, "r²SCAN+rVV10": -0.4, "rev-vdW-DF2": -0.26, "r²SCAN+rVV10 with spin–orbit coupling": -0.4}, "notes_on_the_results": {"caution": ["At the charge -1 the carrier is lower when spread over the cell in HSE06 and r²SCAN+rVV10, where a higher state that holds it is counted."]}}], "agreement_of_the_methods": "HSE06, r²SCAN+rVV10 and rev-vdW-DF2 agree on the sign of the formation energy from the elements, and span 0.32 eV, or 9% of the largest. HSE06, screened hybrid, r²SCAN+rVV10 and rev-vdW-DF2 agree on its charge at mid-gap. From the vacuum, the 4 functionals' (+2/+1) levels span 0.11 eV, or 5% of HSE06's gap. From the vacuum, the 4 functionals' (+1/0) levels span 0.12 eV, or 5% of HSE06's gap. From the vacuum, the 4 functionals' (0/-1) levels span 0.43 eV, or 18% of HSE06's gap.", "states": [{"charge": 2, "method": "HSE06", "net_spin_μB": 0, "structure": "One Si lies 1.38 Å beyond the sheet's outer plane of atoms, in line with a site of W along the normal, with 3 S at 2.33 Å and 1 W at 2.90 Å.", "Bader_charges_e": ["Si +1.32"], "one_electron_levels_in_the_gap_eV": {"HSE06": ["1.88 (×2): empty, 38% on W, 36% on S, 25% on Si", "2.14: empty, 78% on W, 21% on S", "2.27 (×2): empty, 52% on W, 46% on S"], "r²SCAN+rVV10 with spin–orbit coupling": ["1.16 (×2): empty", "1.29 (×2): empty", "1.48 (×4): empty", "1.65 (×2): empty"]}, "charge_correction_eV": 3.33, "nearest_atoms": ["Si 0.00 0.00 2.99", "S -1.65 -0.95 1.64", "S 0.00 1.91 1.64", "S 1.65 -0.95 1.64", "W 0.00 0.00 0.09"]}, {"charge": 1, "method": "HSE06", "net_spin_μB": 1, "structure": "One Si lies 1.73 Å beyond the sheet's outer plane of atoms, bridging two atoms, with 2 S at 2.35 Å.", "largest_moments_μB": ["Si 0.62"], "Bader_charges_e": ["Si +0.87"], "one_electron_levels_in_the_gap_eV": {"HSE06": ["0.51: up, filled, 56% on Si, 25% on S, 19% on W", "2.15: up, empty, 45% on W, 31% on S, 24% on Si", "2.02: down, empty, 35% on S, 35% on W, 30% on Si", "2.27: down, empty, 68% on W, 24% on S, 8% on Si", "2.33: down, empty, 55% on W, 29% on S, 15% on Si"], "r²SCAN+rVV10 with spin–orbit coupling": ["0.34: filled", "1.36: empty", "1.48: empty", "1.59: empty"]}, "charge_correction_eV": 0.86, "nearest_atoms": ["Si 0.00 0.00 3.32", "S 1.59 -0.22 1.60", "S -1.59 -0.22 1.60", "S 0.00 2.59 1.58", "W 0.00 0.74 0.04", "S 0.00 -2.96 1.58"], "next_states_found": [{"higher_by_eV": {"HSE06": 0.54}, "net_spin_μB": 1, "structure": "One Si lies 2.19 Å beyond the sheet's outer plane of atoms, in line with a site of S along the normal, with 1 S at 2.22 Å."}]}, {"charge": 0, "method": "HSE06", "net_spin_μB": 2, "structure": "One Si lies 2.22 Å beyond the sheet's outer plane of atoms, in line with a site of S along the normal, with 1 S at 2.22 Å.", "largest_moments_μB": ["Si 1.32", "S 0.15", "W 0.11", "W 0.11", "W 0.11"], "Bader_charges_e": ["Si +0.41"], "one_electron_levels_in_the_gap_eV": {"HSE06": ["0.99 (×2): up, filled, 65% on Si, 20% on S, 15% on W"], "r²SCAN+rVV10 with spin–orbit coupling": ["0.69 (×2): filled"]}, "nearest_atoms": ["Si 0.00 0.00 3.77", "S 0.00 0.00 1.56", "S 1.58 -2.74 1.56", "S 3.16 0.00 1.56", "S -1.58 -2.74 1.56", "S -1.58 2.74 1.56", "S 1.58 2.74 1.56", "S -3.16 0.00 1.56"], "next_states_found": [{"higher_by_eV": {"HSE06": 0.38}, "net_spin_μB": 0, "structure": "One Si lies 1.74 Å beyond the sheet's outer plane of atoms, bridging two atoms, with 2 S at 2.29 Å."}]}, {"charge": -1, "method": "HSE06", "net_spin_μB": 1, "structure": "One Si lies 2.16 Å beyond the sheet's outer plane of atoms, in line with a site of S along the normal, with 1 S at 2.11 Å.", "largest_moments_μB": ["Si 0.75", "W 0.13", "S 0.08"], "Bader_charges_e": ["Si +0.40"], "one_electron_levels_in_the_gap_eV": {"HSE06": ["1.39: up, filled, 57% on Si, 23% on S, 20% on W", "1.72: up, filled, 48% on Si, 27% on S, 25% on W", "2.05: down, filled, 35% on W, 34% on S, 30% on Si"], "r²SCAN+rVV10 with spin–orbit coupling": ["0.97: filled", "1.27: filled", "1.59: filled"]}, "charge_correction_eV": 0.87, "nearest_atoms": ["Si 0.00 0.00 3.72", "S -0.12 -0.08 1.61", "S 1.44 2.63 1.56", "S 3.02 -0.10 1.56", "S -1.71 2.62 1.56", "S 1.43 -2.82 1.56"]}], "lowest_neutral_shapes_of_the_search": [{"method": "r²SCAN+rVV10, roughly, in the small cell", "above_the_lowest_eV": 0.0, "net_spin_μB": 2, "structure": "One Si lies 2.20 Å beyond the sheet's outer plane of atoms, in line with a site of S along the normal, with 1 S at 2.20 Å."}, {"method": "r²SCAN+rVV10, roughly, in the small cell", "above_the_lowest_eV": 0.36, "net_spin_μB": 0, "structure": "One Si lies 1.72 Å beyond the sheet's outer plane of atoms, bridging two atoms, with 2 S at 2.27 Å."}, {"method": "r²SCAN+rVV10, roughly, in the small cell", "above_the_lowest_eV": 0.77, "net_spin_μB": 0, "structure": "One Si lies 1.04 Å beyond the sheet's outer plane of atoms, in a hollow, with 3 S at 2.15 and 2.41 (×2) Å and 1 W at 2.68 Å. Of the host's atoms, these have drawn apart: S–W from 2.41 to 3.38 Å."}], "run_times": ["r²SCAN+rVV10 single point in our DFT code (48 atoms): 13 s on 4 vCPUs (AMD EPYC).", "r²SCAN+rVV10 rough relaxations of the search, up to eight in turn, in our DFT code, 17 runs (49 atoms): 59 to 2,349 s each on 4 vCPUs (AMD EPYC, Intel Xeon).", "relaxations with a learned potential, and not DFT (49 atoms): 8 s on one shared H100.", "relaxations with the learned potential PET-MAD, and not DFT (49 atoms): 124 s on 16 vCPUs (AMD EPYC).", "r²SCAN+rVV10 single point in our DFT code, 6 runs (108 to 109 atoms): 21 to 117 s each on 16 vCPUs (AMD EPYC).", "r²SCAN+rVV10 relaxation in our DFT code, 9 runs (109 atoms): 66 to 325 s each on 16 vCPUs (AMD EPYC, Intel Xeon).", "HSE06 single point in our DFT code (108 atoms): 15 s on one H200.", "HSE06 relaxation in our DFT code, 10 runs (109 atoms): 10 to 24 s each on one H200.", "HSE06 relaxation in our DFT code (109 atoms): 13 s on one H100.", "HSE06 search for a lower electronic state in our DFT code, 4 runs (109 atoms): 25 to 40 s each on one H200.", "r²SCAN+rVV10 search for a lower electronic state in our DFT code, 4 runs (109 atoms): 160 to 214 s each on 16 vCPUs (AMD EPYC).", "screened hybrid single point in our DFT code (108 atoms): 20 s on one H200.", "screened hybrid single point with a search for a lower electronic state in our DFT code, 4 runs (109 atoms): 33 to 95 s each on one H200.", "rev-vdW-DF2 single point in our DFT code (108 atoms): 19 s on 16 vCPUs (AMD EPYC).", "rev-vdW-DF2 relaxation with a search for a lower electronic state in our DFT code, 5 runs (109 atoms): 69 to 201 s each on 16 vCPUs (AMD EPYC, Intel Xeon).", "r²SCAN+rVV10 spin–orbit single point in our DFT code (108 atoms): 9 s on one H200.", "r²SCAN+rVV10 spin–orbit single point with a search for a lower electronic state in our DFT code, 4 runs (109 atoms): 20 to 27 s each on one H200.", "HSE06 search for a lower electronic state in our DFT code (109 atoms): 50 s on one H100.", "screened hybrid single point with a search for a lower electronic state in our DFT code (109 atoms): 53 s on one H100."]}